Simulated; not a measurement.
{"formula": "Lu2Hf2O7", "space_group": "C2/m", "property": "quasiparticle band gap", "method": {"name": "G₀W₀ from r²SCAN with the DFT code's correction for the incomplete basis and the self-energy's off-diagonal terms, without phonons or spin–orbit coupling, but for the values that name the coupling", "program": "The DFT code, with the basis correction and the off-diagonal terms from", "known_error": "In our tests on 3 compounds of Lu, G₀W₀ from r²SCAN with the basis correction and the self-energy's diagonal alone was 0.5 eV (8%) wider than the one measured band gap, of 5.79 eV. It lay from 0 to 0.12 eV below the 2 measured optical gaps, which excitons can lower, and differed from them by 4% in the median. Spin–orbit coupling was included in 2 of those tests. This record also has the off-diagonal terms, which usually narrow the gaps of Lu's oxides. With them and with spin–orbit coupling, in one compound of Lu, G₀W₀ from r²SCAN was 0.1 eV (1%) wider than the one measured band gap, of 5.79 eV."}, "notes": ["For the gap with spin–orbit coupling, each band edge is moved as the coupling moves it in r²SCAN.", "r²SCAN puts lutetium's filled 4f level too high, so the change that the coupling makes there may be far too large.", "Excitons absorb light below this gap: by some tens of meV in a covalent semiconductor, by up to several tenths of an eV in an oxide, and by 1 to 4 eV where molecular ions or separate groups, such as NO₂⁻ or VO₄³⁻, hold them.", "Coordinates of k are in the reciprocal axes of the conventional cell."], "caution": "The crystal's structure or ground state is in some doubt; see the notes after the results.", "values": {"band_gap_eV": 6.43, "gap_type": "indirect", "valence_top_at": "zone-boundary point k = (0, 1, 0.5)", "conduction_bottom_at": "Γ", "least_direct_gap_eV": 6.66, "least_direct_gap_at": "Γ", "numerical_error_eV": 0.27, "quasiparticle_weight_at_valence_top": 0.78, "quasiparticle_weight_at_conduction_bottom": 0.86, "gap_between_the_same_states_in_r²SCAN_eV": 4.6, "gap_between_the_same_states_with_bare_exchange_eV": null, "band_gap_with_spin_orbit_eV": 6.32, "least_direct_gap_with_spin_orbit_eV": 6.52}, "structure": {"cell": {"a": 6.805, "b": 9.298, "c": 5.509, "beta": 100.06}, "sites": [["Lu", "4g", 0, 0.31, 0], ["Hf", "4i", 0.2572, 0, 0.3985], ["O", "2c", 0, 0, 0.5], ["O", "4i", 0.4415, 0, 0.733], ["O", "8j", 0.2315, 0.1759, 0.1989]], "relaxed_in": "r²SCAN", "starting_structure": "a calculated one from the Alexandria database"}, "ground_state": {"method": "r²SCAN", "program": "dft", "energy_above_hull_meV_per_atom": 129, "band_gap_eV": 4.6, "band_gap_with_spin_orbit_eV": 4.49, "magnetic_order": "none"}, "notes_on_the_results": {"notes": ["On 30 k-points, with the screening and the empty bands cut off at 100 eV, G₀W₀'s gap is an unconverged 6.09 eV between the two states that form the edges with the basis correction, but before the bands mix. Extrapolating the mesh, from 16 and 30 points, changes that by 0.00 eV. The DFT code's own correction for the incomplete basis, taken from two further runs on that finer mesh, one without it and one with it and with the program's own choice of bands and screening cutoff, changes it by +0.66 eV. The self-energy's off-diagonal terms, which let the bands mix, are from one more run on that mesh, and change the gap by −0.32 eV. An edge lies between the mesh's points, where the correction is interpolated. The numerical error is about ±0.27 eV, mostly from the basis. The basis's share of that error isn't measured for this crystal, but is taken as 40% of the correction, and at least 0.25 eV. That of the mixing isn't estimated, and is left out.", "An edge lies at a k-point that only the coarser mesh has, so the gap with bare exchange isn't given.", "Where r²SCAN mixes Lu's filled 4f levels into the valence top, the off-diagonal terms can undo part of that and raise the top, though no second code has checked by how much.", "The weights Z, the gaps between the same states and any remark on the bands' order are for the states before they mix.", "The compact f levels of Lu converge very slowly with the basis in GW, so where they form a band edge, the gap rests on the DFT code's correction for that basis, and may be off by a few tenths of an eV. Its accuracy isn't established for Lu, where the error may be larger.", "The quasiparticle equation is linearised, but for the off-diagonal terms' effect, which is the difference between its roots with and without them. The weights Z are from the runs without the basis correction.", "The DFT code gives the quasiparticle levels and their correction for the basis, and our own scripts extrapolate them in k-points and interpolate them onto a denser mesh of k-points.", "The remaining notes are on the crystal's structure and ground state.", "Another structure of this formula, one built by analogy in space group Fd-3m, lies 42 meV per atom below the crystal."]}, "run_times": {"this_property": ["G₀W₀@r²SCAN quasiparticle energies with their ground state (11 atoms, 16 k-points, 462 bands, 100 eV screening cutoff): 26 s on 4 vCPUs (AMD EPYC).", "G₀W₀@r²SCAN quasiparticle energies with their ground state (11 atoms, 30 k-points, 462 bands, 100 eV screening cutoff): 15 s on 16 vCPUs (AMD EPYC).", "r²SCAN single point with band energies (11 atoms, 60 k-points, bands at 14 k-points): 11 s on 4 vCPUs (Intel Xeon 6975P-C).", "G₀W₀@r²SCAN quasiparticle energies without the basis correction, with their ground state (11 atoms, 30 k-points, 462 bands, 100 eV screening cutoff): 63 s on 4 vCPUs (Intel Xeon).", "G₀W₀@r²SCAN quasiparticle energies with the basis correction, with their ground state (11 atoms, 30 k-points, 352 bands, 101 eV screening cutoff): 65 s on 4 vCPUs (Intel Xeon).", "G₀W₀@r²SCAN quasiparticle energies with the basis correction and off-diagonal terms, with their ground state (11 atoms, 30 k-points, 352 bands, 101 eV screening cutoff): 2.1 min on 4 vCPUs (Intel Xeon).", "r²SCAN+SOC single point with band energies (11 atoms, 60 k-points, with a search for the band edges over many further k-points): 3 s on one H100 GPU.", "Together these used 23 vCPU-minutes and 3 s of an H100."]}}